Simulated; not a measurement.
{"material": "amorphous Ga₂Hf₂O₇ on InGaAs₂", "family": "amorphous insulators on silicon, germanium and other cubic channels", "design": {"channel": "InGaAs2", "host": "Ga", "guest": "Hf", "share": 0.5, "nitrogen": 0}, "what": "one periodic stack of amorphous Ga₂Hf₂O₇ and InGaAs₂(001), with two interfaces", "formula": "Ga52Hf28In24As40O110", "method": "A stack is periodic, with two abrupt interfaces on InGaAs₂(001), and has no native oxide, interlayer, hydrogen or fixed charge. Both of the channel's faces end in Ga and In. The insulator has just enough extra anions to take the electrons of the faces' cut bonds. The channel is an unstrained, ordered cell of eight atoms, and not a random alloy. The insulator was melted and quenched between the faces by the learned potential PET-MAD, with every mass set to 25 u, under restraints that keep the channel whole, its back bonds free of anions, the anions apart and the film unpolarised. Then r²SCAN relaxed it for up to about eight steps at one k-point, with the channel's inner planes held, and lined up the two sides by the potentials at their atoms. The insulator's edges are medians over 6 cells of the glass alone, which PET-MAD quenched and r²SCAN relaxed. They are from PBE0 with 1/ε∞ of exact exchange, in one snapshot of PET-MAD's zero-point and 300 K vibrations. The channel's edges are HSE06's at r²SCAN's lattice, with the valence edge raised as spin–orbit coupling raises r²SCAN's. The code is our DFT code, but for the channel's lattice and spin–orbit shift and the glass's ε∞, which are VASP's.", "check_against_measurements": {"summary": "This method failed its check, against internal photoemission from one group on 12 channels and photoemission from seven groups on silicon. Between channels, a change in the insulator's conduction edge over the channel's valence edge was 0.68 eV off (root mean square), where 0.5 was allowed and predicting no change gives 0.70. A change of insulator was 0.69 eV off for electrons, against 0.64, and 0.87 for holes, against 0.92. Without silica, both were about twice as far off as predicting no change. Against internal photoemission, the conduction edges of insulators other than silica lay 0.5 eV too low on silicon, on average, and 0.5 eV too high on germanium. Barriers for holes were 0.7 eV too high on average, and Al₂O₃'s and HfO₂'s on silicon 0.9 to 2.3 eV too high. Nine of the alloy channels weren't compared, SiGe among them. The channel's gap, which the barrier for electrons subtracts, is unchecked, as are the density, the permittivity and the bonds.", "properties": {}}, "caveats": ["The potential feels no long-range field, and it sets where the ions near the interface end up, and so the interface's dipole. Melting eight pairs again in r²SCAN moved their mean barriers by up to 0.7 eV, and the standard errors leave that out.", "A stack has a gap if r²SCAN gives it over 0.3 eV at its one k-point. The others are averaged in, and the mean is unsound if they are the majority.", "By our own rule, a cell is partly crystallised if its cations' strongest Bragg peak is over half a perfect crystal's. Glassy ones have 0.15 to 0.4 of it, and some lie between.", "The hybrid's gaps of these glasses can miss those of real films by about 2 eV either way. Silica's is 9.9 eV against a measured 8.9 (Afanas'ev and Stesmans, 2000)."], "against_photoemission": "This very pair wasn't compared. In the check's HfO₂ on InGaAs₂, the insulator's conduction edge over the channel's valence edge is within 0.1 eV of one group's measured value, and the barrier for holes is 0.55 eV above what follows from that group's gap of the insulator. This design may miss by another amount.", "this_stack": {"electron_barrier_ev": 1.928, "hole_barrier_ev": 3.149, "r2scan_gap_at_one_k_point_ev": 1.454}, "mean_of_all_stacks": {"electron_barrier_ev": 2.146, "hole_barrier_ev": 2.93, "percent_with_a_gap": 100.0}, "partly_crystallised": false, "strongest_bragg_peak_of_the_cations": 0.176, "mean_atom_of_the_channel_faces": {"bonds_to_insulator_anions": 2.25, "bonds_to_insulator_cations": 0.375, "bonds_along_the_face": 0.0, "share_with_under_four_bonds": 0.0}, "largest_force_left_ev_angstrom": 0.098, "quench_ps": 14.1, "structure_from_learned_potential": {"lattice_angstrom": [[11.782, 0.0, 0.0], [0.0, 11.782, 0.0], [0.0, 0.0, 32.32]], "sites_fractional": [["Ga", 0.0049, 0.9986, 0.4534], ["In", 0.2157, 0.2236, 0.4628], ["Ga", 0.9912, 0.5357, 0.455], ["In", 0.2459, 0.7134, 0.4402], ["Ga", 0.516, 0.013, 0.4566], ["In", 0.7484, 0.2145, 0.457], ["Ga", 0.5245, 0.5018, 0.4725], ["In", 0.7255, 0.7284, 0.4547], ["As", 0.104, 0.3776, 0.4167], ["As", 0.3834, 0.136, 0.4159], ["As", 0.1242, 0.8761, 0.4085], ["As", 0.4076, 0.6, 0.409], ["As", 0.6247, 0.3734, 0.4191], ["As", 0.8853, 0.1133, 0.4063], ["As", 0.6093, 0.8726, 0.41], ["As", 0.8758, 0.6365, 0.4059], ["Ga", 0.0, 0.2516, 0.3657], ["In", 0.2577, 0.0069, 0.3652], ["Ga", 0.002, 0.7565, 0.3633], ["In", 0.2464, 0.491, 0.3666], ["Ga", 0.5007, 0.2576, 0.3684], ["In", 0.7445, 0.9925, 0.3633], ["Ga", 0.4976, 0.7463, 0.3642], ["In", 0.7463, 0.4947, 0.3654], ["As", 0.1151, 0.125, 0.319], ["As", 0.385, 0.375, 0.319], ["As", 0.1151, 0.625, 0.319], ["As", 0.385, 0.875, 0.319], ["As", 0.6151, 0.125, 0.319], ["As", 0.885, 0.375, 0.319], ["As", 0.6151, 0.625, 0.319], ["As", 0.885, 0.875, 0.319], ["Ga", 0.0, 0.0, 0.2734], ["In", 0.25, 0.25, 0.2734], ["Ga", 0.0, 0.5, 0.2734], ["In", 0.25, 0.75, 0.2734], ["Ga", 0.5, 0.0, 0.2734], ["In", 0.75, 0.25, 0.2734], ["Ga", 0.5, 0.5, 0.2734], ["In", 0.75, 0.75, 0.2734], ["As", 0.1151, 0.375, 0.2278], ["As", 0.385, 0.125, 0.2278], ["As", 0.1151, 0.875, 0.2278], ["As", 0.385, 0.625, 0.2278], ["As", 0.6151, 0.375, 0.2278], ["As", 0.885, 0.125, 0.2278], ["As", 0.6151, 0.875, 0.2278], ["As", 0.885, 0.625, 0.2278], ["Ga", 0.0, 0.25, 0.1823], ["In", 0.25, 0.0, 0.1823], ["Ga", 0.0, 0.75, 0.1823], ["In", 0.25, 0.5, 0.1823], ["Ga", 0.5, 0.25, 0.1823], ["In", 0.75, 0.0, 0.1823], ["Ga", 0.5, 0.75, 0.1823], ["In", 0.75, 0.5, 0.1823], ["As", 0.1151, 0.125, 0.1367], ["As", 0.385, 0.375, 0.1367], ["As", 0.1151, 0.625, 0.1367], ["As", 0.385, 0.875, 0.1367], ["As", 0.6151, 0.125, 0.1367], ["As", 0.885, 0.375, 0.1367], ["As", 0.6151, 0.625, 0.1367], ["As", 0.885, 0.875, 0.1367], ["Ga", 0.0014, 0.0041, 0.0902], ["In", 0.2488, 0.2466, 0.0896], ["Ga", 0.9872, 0.5117, 0.0934], ["In", 0.2407, 0.761, 0.0931], ["Ga", 0.5011, 0.0043, 0.0897], ["In", 0.7412, 0.2543, 0.0886], ["Ga", 0.4991, 0.5001, 0.092], ["In", 0.7435, 0.7556, 0.0899], ["As", 0.1062, 0.3913, 0.0515], ["As", 0.3825, 0.1173, 0.0413], ["As", 0.132, 0.8988, 0.0455], ["As", 0.3944, 0.6455, 0.0552], ["As", 0.6029, 0.3786, 0.0414], ["As", 0.8783, 0.1283, 0.0428], ["As", 0.6131, 0.8816, 0.0405], ["As", 0.8727, 0.6272, 0.0428], ["Ga", 0.9683, 0.2945, 0.0096], ["In", 0.3053, 0.9743, 0.9832], ["Ga", 0.0005, 0.7698, 0.0123], ["In", 0.2588, 0.5176, 0.0174], ["Ga", 0.4538, 0.2768, 0.9985], ["In", 0.772, 0.9773, 0.9938], ["Ga", 0.4959, 0.751, 0.9957], ["In", 0.7193, 0.5157, 0.993], ["O", 0.5676, 0.0266, 0.5686], ["Hf", 0.733, 0.5478, 0.7176], ["O", 0.8004, 0.9766, 0.569], ["O", 0.8242, 0.8428, 0.7297], ["Ga", 0.9114, 0.2416, 0.7578], ["Ga", 0.8874, 0.6191, 0.7984], ["O", 0.3457, 0.8012, 0.9773], ["O", 0.255, 0.5292, 0.8085], ["Ga", 0.0248, 0.8925, 0.9379], ["O", 0.3455, 0.9228, 0.5777], ["O", 0.7685, 0.6751, 0.58], ["O", 0.3343, 0.3784, 0.9886], ["O", 0.3486, 0.7851, 0.8869], ["O", 0.8412, 0.2085, 0.9037], ["Hf", 0.8979, 0.8405, 0.5438], ["O", 0.4225, 0.2179, 0.5845], ["O", 0.5965, 0.4408, 0.71], ["Hf", 0.459, 0.4737, 0.6529], ["O", 0.0665, 0.2445, 0.7498], ["O", 0.3059, 0.6852, 0.501], ["O", 0.0839, 0.7393, 0.9637], ["O", 0.6704, 0.6571, 0.7626], ["Hf", 0.0797, 0.0753, 0.7236], ["Ga", 0.5091, 0.4287, 0.8572], ["Hf", 0.2871, 0.714, 0.6789], ["O", 0.1887, 0.1828, 0.688], ["Hf", 0.8281, 0.9454, 0.7767], ["O", 0.7691, 0.1747, 0.6017], ["Ga", 0.5707, 0.6372, 0.9228], ["O", 0.8012, 0.4491, 0.59], ["O", 0.2074, 0.4846, 0.8845], ["Ga", 0.7492, 0.5736, 0.6225], ["O", 0.0106, 0.5412, 0.8247], ["Hf", 0.2233, 0.352, 0.8438], ["Hf", 0.4494, 0.0149, 0.7118], ["O", 0.7127, 0.561, 0.9282], ["Hf", 0.2078, 0.4706, 0.6028], ["O", 0.5929, 0.267, 0.7855], ["O", 0.1734, 0.8251, 0.6454], ["O", 0.7202, 0.9914, 0.9293], ["O", 0.5881, 0.574, 0.6299], ["O", 0.0025, 0.3646, 0.5425], ["O", 0.2647, 0.6982, 0.7437], ["Hf", 0.2279, 0.8975, 0.8625], ["O", 0.5635, 0.7928, 0.9421], ["Hf", 0.7497, 0.8628, 0.6764], ["O", 0.7491, 0.798, 0.5129], ["O", 0.0082, 0.9381, 0.5835], ["O", 0.7647, 0.5751, 0.8334], ["O", 0.4636, 0.1299, 0.8441], ["O", 0.1992, 0.2294, 0.5275], ["O", 0.9243, 0.8608, 0.8963], ["O", 0.1409, 0.7233, 0.8757], ["Ga", 0.1429, 0.675, 0.5242], ["O", 0.5067, 0.5069, 0.8075], ["O", 0.1116, 0.8743, 0.8172], ["Ga", 0.5713, 0.9332, 0.9185], ["O", 0.5165, 0.7792, 0.5581], ["O", 0.8468, 0.5393, 0.6684], ["O", 0.9498, 0.9082, 0.4938], ["O", 0.0771, 0.6684, 0.6886], ["Ga", 0.9747, 0.8458, 0.844], ["O", 0.3305, 0.8716, 0.8129], ["O", 0.0144, 0.0726, 0.6643], ["O", 0.8108, 0.2678, 0.7169], ["O", 0.8993, 0.4335, 0.8895], ["O", 0.8414, 0.1836, 0.5135], ["O", 0.6735, 0.8814, 0.7988], ["Hf", 0.5942, 0.0347, 0.8162], ["Ga", 0.5977, 0.7987, 0.7587], ["O", 0.4717, 0.5095, 0.9057], ["O", 0.3835, 0.1727, 0.737], ["Ga", 0.7068, 0.2683, 0.8249], ["O", 0.0809, 0.8961, 0.7235], ["O", 0.8524, 0.3116, 0.8059], ["O", 0.7147, 0.1223, 0.8469], ["O", 0.2658, 0.2696, 0.7914], ["Ga", 0.2729, 0.202, 0.5753], ["Ga", 0.4611, 0.7929, 0.8461], ["O", 0.903, 0.8579, 0.6488], ["O", 0.2078, 0.0812, 0.6036], ["O", 0.6583, 0.3791, 0.8629], ["Hf", 0.372, 0.8211, 0.5276], ["O", 0.6934, 0.6915, 0.6846], ["Hf", 0.8466, 0.0495, 0.8895], ["Ga", 0.0149, 0.5298, 0.6749], ["Ga", 0.7146, 0.3205, 0.5959], ["Hf", 0.1738, 0.9148, 0.5936], ["O", 0.4507, 0.4125, 0.5084], ["O", 0.4131, 0.7841, 0.6444], ["O", 0.5696, 0.6831, 0.8653], ["O", 0.3636, 0.4227, 0.7411], ["O", 0.1534, 0.5378, 0.5513], ["O", 0.63, 0.2796, 0.5487], ["O", 0.6277, 0.8366, 0.6316], ["Ga", 0.4882, 0.2114, 0.6412], ["O", 0.1906, 0.8194, 0.5426], ["O", 0.7691, 0.0349, 0.6697], ["O", 0.23, 0.2691, 0.9022], ["Hf", 0.2198, 0.8627, 0.7633], ["Ga", 0.5483, 0.7114, 0.6599], ["O", 0.0691, 0.2952, 0.8447], ["O", 0.8999, 0.7714, 0.8034], ["O", 0.3267, 0.8982, 0.7139], ["Hf", 0.5065, 0.3065, 0.7345], ["Hf", 0.4969, 0.9226, 0.6066], ["O", 0.1899, 0.3027, 0.6109], ["O", 0.8673, 0.5336, 0.7528], ["O", 0.2521, 0.1087, 0.9479], ["Ga", 0.4843, 0.3497, 0.5584], ["O", 0.9942, 0.1662, 0.593], ["O", 0.9918, 0.6942, 0.5495], ["Hf", 0.2358, 0.7257, 0.9349], ["O", 0.0095, 0.0562, 0.9186], ["Ga", 0.6182, 0.6211, 0.8156], ["O", 0.9292, 0.0773, 0.7528], ["Ga", 0.6497, 0.7072, 0.5434], ["Hf", 0.3346, 0.4192, 0.9269], ["Hf", 0.3785, 0.1539, 0.9018], ["O", 0.4153, 0.9259, 0.4852], ["O", 0.4509, 0.0235, 0.9337], ["O", 0.275, 0.5695, 0.9543], ["O", 0.3922, 0.4446, 0.5949], ["O", 0.4823, 0.7242, 0.7911], ["Hf", 0.0047, 0.2071, 0.5331], ["O", 0.8965, 0.9875, 0.8329], ["Hf", 0.3368, 0.1133, 0.7986], ["Ga", 0.113, 0.1764, 0.6356], ["O", 0.5762, 0.1779, 0.6977], ["Ga", 0.1196, 0.1675, 0.9285], ["O", 0.5773, 0.8874, 0.7125], ["O", 0.1047, 0.6366, 0.4696], ["O", 0.7087, 0.0656, 0.7619], ["Ga", 0.1512, 0.5919, 0.8472], ["O", 0.6337, 0.0902, 0.4844], ["O", 0.9214, 0.8851, 0.9823], ["O", 0.2077, 0.038, 0.766], ["Ga", 0.7262, 0.1405, 0.7104], ["O", 0.2606, 0.066, 0.8574], ["O", 0.4531, 0.2708, 0.9398], ["O", 0.1817, 0.9003, 0.9248], ["O", 0.8527, 0.3789, 0.981], ["O", 0.4591, 0.0519, 0.6488], ["Ga", 0.0317, 0.8125, 0.6772], ["O", 0.0692, 0.1223, 0.4799], ["O", 0.4689, 0.0112, 0.7747], ["O", 0.5557, 0.6087, 0.9809], ["Ga", 0.7586, 0.4943, 0.8816], ["Hf", 0.9496, 0.5176, 0.5581], ["O", 0.9006, 0.5238, 0.5], ["O", 0.4069, 0.3191, 0.6738], ["Hf", 0.3769, 0.5762, 0.7672], ["O", 0.4436, 0.6233, 0.6994], ["O", 0.0373, 0.2771, 0.9562], ["O", 0.5468, 0.9212, 0.8616], ["O", 0.3897, 0.3347, 0.866], ["Ga", 0.9573, 0.3934, 0.8379], ["O", 0.043, 0.5062, 0.619], ["Hf", 0.214, 0.3155, 0.7261], ["O", 0.1175, 0.428, 0.6999], ["O", 0.6147, 0.6205, 0.4936], ["Hf", 0.8875, 0.0443, 0.6187], ["Ga", 0.902, 0.324, 0.9308], ["O", 0.5825, 0.3399, 0.6271], ["Hf", 0.6959, 0.108, 0.546], ["O", 0.287, 0.5628, 0.6484]]}, "structure_after_r2scan": {"lattice_angstrom": [[11.782, 0.0, 0.0], [0.0, 11.782, 0.0], [0.0, 0.0, 32.32]], "sites_fractional": [["Ga", 0.008, 0.9946, 0.4517], ["In", 0.2221, 0.2166, 0.4625], ["Ga", 0.9965, 0.5293, 0.454], ["In", 0.2494, 0.7091, 0.4396], ["Ga", 0.521, 0.0063, 0.4554], ["In", 0.7512, 0.2127, 0.4579], ["Ga", 0.5307, 0.4978, 0.4732], ["In", 0.7319, 0.7239, 0.4539], ["As", 0.1082, 0.3712, 0.4168], ["As", 0.3892, 0.1336, 0.4156], ["As", 0.1279, 0.8724, 0.4081], ["As", 0.4117, 0.5965, 0.4086], ["As", 0.6269, 0.3698, 0.4196], ["As", 0.8867, 0.1133, 0.4063], ["As", 0.6132, 0.867, 0.4094], ["As", 0.8812, 0.6336, 0.4052], ["Ga", 0.0007, 0.2507, 0.3655], ["In", 0.2589, 0.0072, 0.3653], ["Ga", 0.0037, 0.7569, 0.3629], ["In", 0.2467, 0.49, 0.3668], ["Ga", 0.5027, 0.2572, 0.3678], ["In", 0.7453, 0.9929, 0.3635], ["Ga", 0.4969, 0.7452, 0.3641], ["In", 0.7462, 0.4941, 0.3657], ["As", 0.1151, 0.125, 0.319], ["As", 0.385, 0.375, 0.319], ["As", 0.1151, 0.625, 0.319], ["As", 0.385, 0.875, 0.319], ["As", 0.6151, 0.125, 0.319], ["As", 0.885, 0.375, 0.319], ["As", 0.6151, 0.625, 0.319], ["As", 0.885, 0.875, 0.319], ["Ga", 0.0, 0.0, 0.2734], ["In", 0.25, 0.25, 0.2734], ["Ga", 0.0, 0.5, 0.2734], ["In", 0.25, 0.75, 0.2734], ["Ga", 0.5, 0.0, 0.2734], ["In", 0.75, 0.25, 0.2734], ["Ga", 0.5, 0.5, 0.2734], ["In", 0.75, 0.75, 0.2734], ["As", 0.1151, 0.375, 0.2278], ["As", 0.385, 0.125, 0.2278], ["As", 0.1151, 0.875, 0.2278], ["As", 0.385, 0.625, 0.2278], ["As", 0.6151, 0.375, 0.2278], ["As", 0.885, 0.125, 0.2278], ["As", 0.6151, 0.875, 0.2278], ["As", 0.885, 0.625, 0.2278], ["Ga", 0.0, 0.25, 0.1823], ["In", 0.25, 0.0, 0.1823], ["Ga", 0.0, 0.75, 0.1823], ["In", 0.25, 0.5, 0.1823], ["Ga", 0.5, 0.25, 0.1823], ["In", 0.75, 0.0, 0.1823], ["Ga", 0.5, 0.75, 0.1823], ["In", 0.75, 0.5, 0.1823], ["As", 0.1151, 0.125, 0.1367], ["As", 0.385, 0.375, 0.1367], ["As", 0.1151, 0.625, 0.1367], ["As", 0.385, 0.875, 0.1367], ["As", 0.6151, 0.125, 0.1367], ["As", 0.885, 0.375, 0.1367], ["As", 0.6151, 0.625, 0.1367], ["As", 0.885, 0.875, 0.1367], ["Ga", 0.0018, 0.0029, 0.0897], ["In", 0.25, 0.2448, 0.0893], ["Ga", 0.9885, 0.5098, 0.093], ["In", 0.2418, 0.7604, 0.093], ["Ga", 0.502, 0.002, 0.0893], ["In", 0.743, 0.2519, 0.0883], ["Ga", 0.5008, 0.4982, 0.0914], ["In", 0.7458, 0.753, 0.0893], ["As", 0.1059, 0.3873, 0.0507], ["As", 0.3808, 0.1122, 0.0407], ["As", 0.1328, 0.8971, 0.0445], ["As", 0.3938, 0.6423, 0.0547], ["As", 0.6025, 0.3737, 0.0409], ["As", 0.8784, 0.1241, 0.042], ["As", 0.6113, 0.8763, 0.0397], ["As", 0.8739, 0.623, 0.0417], ["Ga", 0.9683, 0.289, 0.0087], ["In", 0.3044, 0.9666, 0.9821], ["Ga", 0.0005, 0.7669, 0.0117], ["In", 0.2592, 0.5127, 0.0168], ["Ga", 0.4535, 0.2701, 0.9977], ["In", 0.7711, 0.972, 0.9931], ["Ga", 0.4941, 0.7419, 0.9945], ["In", 0.7211, 0.5097, 0.9925], ["O", 0.5752, 0.0189, 0.5679], ["Hf", 0.7331, 0.5384, 0.7161], ["O", 0.8078, 0.967, 0.5681], ["O", 0.8306, 0.8337, 0.7279], ["Ga", 0.9121, 0.2309, 0.7572], ["Ga", 0.8858, 0.6081, 0.7974], ["O", 0.3435, 0.7927, 0.9757], ["O", 0.2526, 0.5183, 0.8066], ["Ga", 0.0234, 0.8859, 0.9369], ["O", 0.3516, 0.9155, 0.5765], ["O", 0.7709, 0.6662, 0.5793], ["O", 0.3359, 0.3735, 0.9883], ["O", 0.3461, 0.7764, 0.8855], ["O", 0.8384, 0.1988, 0.9029], ["Hf", 0.9064, 0.8338, 0.5424], ["O", 0.4304, 0.2087, 0.584], ["O", 0.597, 0.4318, 0.7078], ["Hf", 0.4595, 0.4686, 0.6531], ["O", 0.0672, 0.2345, 0.7496], ["O", 0.3113, 0.6782, 0.4999], ["O", 0.0821, 0.7335, 0.9631], ["O", 0.6685, 0.6463, 0.7617], ["Hf", 0.0805, 0.0659, 0.7226], ["Ga", 0.5083, 0.4183, 0.8564], ["Hf", 0.291, 0.7085, 0.6784], ["O", 0.1908, 0.1755, 0.6878], ["Hf", 0.8285, 0.9343, 0.7752], ["O", 0.7768, 0.1645, 0.6007], ["Ga", 0.5706, 0.6277, 0.922], ["O", 0.8081, 0.4406, 0.5879], ["O", 0.2088, 0.4774, 0.8831], ["Ga", 0.7512, 0.5625, 0.6205], ["O", 0.009, 0.5302, 0.8236], ["Hf", 0.2239, 0.3445, 0.8425], ["Hf", 0.4501, 0.0025, 0.7104], ["O", 0.7125, 0.5518, 0.9272], ["Hf", 0.2131, 0.4626, 0.6025], ["O", 0.5945, 0.2578, 0.7839], ["O", 0.1768, 0.8155, 0.6444], ["O", 0.7191, 0.9832, 0.9281], ["O", 0.5905, 0.5664, 0.6299], ["O", 0.0115, 0.3565, 0.5403], ["O", 0.2642, 0.6891, 0.743], ["Hf", 0.2258, 0.8895, 0.8614], ["O", 0.5621, 0.7838, 0.941], ["Hf", 0.756, 0.8535, 0.6747], ["O", 0.7559, 0.7935, 0.5122], ["O", 0.0162, 0.9306, 0.5819], ["O", 0.7632, 0.5652, 0.8324], ["O", 0.4636, 0.1193, 0.8426], ["O", 0.2064, 0.216, 0.5274], ["O", 0.9227, 0.8526, 0.8955], ["O", 0.1381, 0.714, 0.8744], ["Ga", 0.1492, 0.6669, 0.5233], ["O", 0.5047, 0.4967, 0.8066], ["O", 0.1101, 0.8653, 0.8159], ["Ga", 0.5707, 0.924, 0.9173], ["O", 0.5219, 0.7733, 0.5567], ["O", 0.8466, 0.5293, 0.6669], ["O", 0.9571, 0.902, 0.4925], ["O", 0.0753, 0.6584, 0.6875], ["Ga", 0.9726, 0.8354, 0.8432], ["O", 0.3293, 0.865, 0.8117], ["O", 0.0198, 0.0622, 0.6631], ["O", 0.8152, 0.2571, 0.7154], ["O", 0.8984, 0.4226, 0.8884], ["O", 0.8506, 0.1737, 0.5125], ["O", 0.6736, 0.8711, 0.797], ["Hf", 0.5941, 0.0245, 0.8147], ["Ga", 0.5963, 0.7877, 0.7575], ["O", 0.4714, 0.4993, 0.9049], ["O", 0.3878, 0.163, 0.7357], ["Ga", 0.7065, 0.2591, 0.8238], ["O", 0.0828, 0.8871, 0.7219], ["O", 0.8527, 0.3005, 0.8053], ["O", 0.7151, 0.1124, 0.845], ["O", 0.267, 0.2599, 0.7905], ["Ga", 0.2805, 0.1936, 0.5755], ["Ga", 0.4597, 0.7831, 0.8453], ["O", 0.9072, 0.8483, 0.6463], ["O", 0.2154, 0.0723, 0.6041], ["O", 0.6576, 0.3695, 0.8618], ["Hf", 0.3774, 0.8142, 0.5261], ["O", 0.6965, 0.6847, 0.6848], ["Hf", 0.8452, 0.0403, 0.8881], ["Ga", 0.0151, 0.5198, 0.6735], ["Ga", 0.7257, 0.3096, 0.5929], ["Hf", 0.1807, 0.9069, 0.5928], ["O", 0.467, 0.4109, 0.5121], ["O", 0.4174, 0.7748, 0.6432], ["O", 0.5676, 0.673, 0.8644], ["O", 0.3651, 0.4134, 0.7392], ["O", 0.1602, 0.5305, 0.551], ["O", 0.6423, 0.2666, 0.5458], ["O", 0.6326, 0.8285, 0.6306], ["Ga", 0.4967, 0.2022, 0.6398], ["O", 0.1968, 0.8104, 0.5423], ["O", 0.7735, 0.0252, 0.6684], ["O", 0.2295, 0.2624, 0.9015], ["Hf", 0.2191, 0.8523, 0.7627], ["Ga", 0.5532, 0.7055, 0.6593], ["O", 0.0702, 0.2856, 0.8443], ["O", 0.8995, 0.7601, 0.8024], ["O", 0.3281, 0.8865, 0.7128], ["Hf", 0.5079, 0.2965, 0.7327], ["Hf", 0.5027, 0.9147, 0.605], ["O", 0.1963, 0.294, 0.6107], ["O", 0.8647, 0.5218, 0.752], ["O", 0.2513, 0.1005, 0.9463], ["Ga", 0.498, 0.3423, 0.5613], ["O", 0.0016, 0.1587, 0.592], ["O", 0.9969, 0.6853, 0.5482], ["Hf", 0.2332, 0.7172, 0.9339], ["O", 0.0085, 0.0484, 0.9169], ["Ga", 0.6168, 0.6106, 0.8147], ["O", 0.9306, 0.0668, 0.7521], ["Ga", 0.6559, 0.7023, 0.5422], ["Hf", 0.3335, 0.4107, 0.9262], ["Hf", 0.3776, 0.1453, 0.9006], ["O", 0.4193, 0.9198, 0.484], ["O", 0.4497, 0.0142, 0.9321], ["O", 0.2714, 0.5612, 0.9534], ["O", 0.3939, 0.4371, 0.5954], ["O", 0.4803, 0.7146, 0.7904], ["Hf", 0.0136, 0.1989, 0.5317], ["O", 0.8952, 0.9767, 0.8316], ["Hf", 0.3378, 0.1032, 0.7972], ["Ga", 0.1184, 0.1678, 0.6349], ["O", 0.5817, 0.1724, 0.6948], ["Ga", 0.1188, 0.1602, 0.9269], ["O", 0.577, 0.8761, 0.7113], ["O", 0.1084, 0.6321, 0.4687], ["O", 0.7088, 0.0543, 0.7597], ["Ga", 0.1489, 0.5825, 0.846], ["O", 0.6404, 0.0818, 0.4831], ["O", 0.9216, 0.8822, 0.9819], ["O", 0.2098, 0.028, 0.764], ["Ga", 0.7294, 0.1308, 0.7088], ["O", 0.2596, 0.0584, 0.8558], ["O", 0.4507, 0.262, 0.9391], ["O", 0.1802, 0.8926, 0.9232], ["O", 0.8514, 0.3708, 0.9802], ["O", 0.4641, 0.0417, 0.648], ["Ga", 0.0339, 0.8027, 0.6757], ["O", 0.076, 0.1166, 0.4779], ["O", 0.4698, 0.0013, 0.7732], ["O", 0.5555, 0.6001, 0.98], ["Ga", 0.7584, 0.4847, 0.8807], ["Hf", 0.9562, 0.5088, 0.5565], ["O", 0.9056, 0.5147, 0.4987], ["O", 0.4155, 0.3104, 0.6717], ["Hf", 0.3766, 0.5668, 0.7658], ["O", 0.4454, 0.6165, 0.6998], ["O", 0.0357, 0.268, 0.9554], ["O", 0.5473, 0.9107, 0.8602], ["O", 0.3891, 0.3239, 0.8651], ["Ga", 0.9574, 0.3822, 0.8372], ["O", 0.0463, 0.4954, 0.6181], ["Hf", 0.213, 0.3071, 0.726], ["O", 0.1172, 0.4197, 0.6995], ["O", 0.6216, 0.6175, 0.4925], ["Hf", 0.8938, 0.0363, 0.6173], ["Ga", 0.8996, 0.3139, 0.9301], ["O", 0.587, 0.3332, 0.6209], ["Hf", 0.7038, 0.0968, 0.544], ["O", 0.2897, 0.5559, 0.6484]]}, "definitions": "The barrier for holes is the channel's valence edge less the insulator's, and that for electrons is the insulator's conduction edge less the channel's. By our own rule, the glass's valence edge passes over one filled level for every 20 anions, which in oxides usually puts it 0.2 to 0.7 eV under the highest, and with nitrogen can put it further. Its conduction edge passes over up to as many empty levels that are spread over fewer than ten atoms.", "run_times": ["r²SCAN and HSE06 on the channel's crystal in our DFT code (8 atoms): 279 s on 16 vCPUs (AMD EPYC).", "melt, quench and vibrations of the glass with PET-MAD, 6 runs (110 atoms): 1,076 to 1,685 s each on 4 vCPUs (Intel Xeon).", "r²SCAN relaxation of the glass in our DFT code, 6 runs (110 atoms): 216 to 539 s each on 16 vCPUs (AMD EPYC).", "levels of the glass in our DFT code, once with HSE06 and twice with dielectric-dependent PBE0, 6 runs (110 atoms): 463 to 854 s each on 16 vCPUs (AMD EPYC, Intel Xeon).", "melt and quench of the insulator on the channel with PET-MAD, 10 runs (254 atoms): 666 to 1,337 s each on 16 vCPUs (AMD EPYC, Intel Xeon).", "r²SCAN relaxation of the stack in our DFT code, 10 runs (254 atoms): 360 to 1,750 s each on 16 vCPUs (AMD EPYC, Intel Xeon)."]}